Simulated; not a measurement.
{"formula": "BaCdS2", "space_group": "Pnma", "property": "lattice thermal conductivity", "of": {"temperature_K": 600}, "method": {"name": "the phonons' Boltzmann equation with three-phonon, four-phonon and isotope scattering, and wave-like tunnelling between branches, on forces from r²SCAN+rVV10", "program": "The DFT code, phono3py 4.13 and FourPhonon 1.3, with our own scripts for the force constants", "known_error": "In our tests near 300 K, some in PBEsol, crystals that were too anharmonic for this method or had imaginary modes came out at 0.3 to 4 times the measured value."}, "notes": ["Wavevectors q are in the reciprocal axes of the conventional cell.", "The remaining notes are on the crystal's structure and ground state.", "The gap in r²SCAN+rVV10 is typically 20 to 30% too narrow, by our tests."], "caution": "Some of these results are doubtful; see the notes after them.", "values": {"conductivity_W_per_m_K": null}, "structure": {"cell": {"a": 7.245, "b": 4.188, "c": 13.873}, "sites": [["Ba", "4c", 0.1296, 0.25, 0.142], ["Cd", "4c", 0.3866, 0.25, 0.8915], ["S", "4c", 0.1113, 0.25, 0.7452], ["S", "4c", 0.233, 0.25, 0.4762]], "relaxed_in": "r²SCAN+rVV10", "starting_structure": "a calculated one from the Materials Project"}, "ground_state": {"method": "r²SCAN+rVV10", "program": "dft", "energy_above_hull_meV_per_atom": 12, "magnetic_order": "none"}, "notes_on_the_results": {"notes": ["The conductivity isn't settled, since in displacements as large as thermal motion's at 600 K the cubic forces are 31.7% of the harmonic ones, and we trust force constants of the lattice at rest only up to 30%. The fitted force constants give no imaginary phonon.", "Its phonons' widths are on average 27.1% of their frequencies, counting none as over 100%, where we trust this perturbation theory only up to 8%. Without four-phonon scattering, whose calculated rates are unsure once they are so high, the mean width would be 12.4%. The solution itself came to 0.37 W/(m K), as a mean over directions. That and the figures below may be far off, and count as no values. In our tests, crystals that were too anharmonic mostly came out at 0.4 to 0.9 times their measured conductivities, but CuI at 4 times. The force constants were fitted to the forces in 86 randomly displaced supercells, with Born charges found by perturbation theory with r²SCAN.", "By direction, the solution came to 0.36 W/(m K) along a, 0.41 along b and 0.32 along c.", "The heat capacity is 1.55 MJ/(m³ K). In displacements as large as classical thermal motion's, the cubic forces are 32% of the harmonic ones. The strongest bonds set that figure, which says little of a loosely held atom. Over all the modes, most of which carry little heat, the phonons' widths are on average 27.1% of their frequencies, and would be 12.4% without four-phonon scattering. Four-phonon collisions make 35% of the scattering of those that carry the heat.", "Half of the heat is carried by phonons below 77 cm⁻¹, and nine tenths below 230, in a spectrum that reaches 319. Half is carried by free paths of over 0.68 nm, in modes that hold 6.0% of the heat capacity. Half is carried by phonons that are faster than 1.3 km/s, and half by those that live longer than 0.57 ps. These medians follow whichever modes still carry the heat, so more scattering can raise them.", "By frequency, in steps of 50 cm⁻¹ from zero, the shares of the heat are 27, 39, 12, 9, 5 and 7%, with 1% above 300. By branch, counted from the lowest at each wavevector, the first 6 carry 6, 14, 2, 1, 4 and 3%, and the other 42 together 70%.", "These are the 8 modes with the largest shares of the heat on this mesh of 455 wavevectors, each with its number of equivalent wavevectors, its frequency, speed and lifetime, and their joint share: branch 2 at q = (1/7, 0, 0), ×2, 15 cm⁻¹, 2.3 km/s, 17 ps, 5.7%; branch 2 at q = (1/7, 0, 1/5), ×4, 19 cm⁻¹, 2.3 km/s, 9.5 ps, 4.8%; branch 1 at q = (0, 1/13, 0), ×2, 14 cm⁻¹, 2.2 km/s, 5.4 ps, 1.5%; branch 1 at q = (1/7, 0, 1/5), ×4, 17 cm⁻¹, 2.0 km/s, 3.4 ps, 1.4%; branch 3 at q = (0, 0, 2/5), ×2, 23 cm⁻¹, 2.3 km/s, 5.6 ps, 1.1%; branch 2 at q = (2/7, 0, 0), ×2, 30 cm⁻¹, 2.1 km/s, 5.4 ps, 0.9%; branch 2 at q = (0, 1/13, 0), ×2, 15 cm⁻¹, 2.2 km/s, 2.6 ps, 0.7%; branch 1 at q = (1/7, 1/13, 0), ×4, 17 cm⁻¹, 1.8 km/s, 2.1 ps, 0.7%. The modes nearest Γ also stand for the longer waves that the mesh misses, so their shares, and those of the lowest frequencies, depend on the mesh. The four-phonon rates are sampled at random, so the lifetime and share of a mode that is scattered mostly that way can be far off.", "It would be 47% higher without four-phonon scattering, the same with one isotope of each element, and the same by relaxation times, which treat every collision as resisting the flow. Tunnelling between modes gives 60% of it, or 0.22 W/(m K), which is left out of the shares of the heat above. Our own correction for the longest sound waves, which phono3py's mesh samples poorly, gives 3% of the conductivity. In grains of 100 nm, whose walls scatter every phonon, it is 0.36 W/(m K), or 97% as much. That includes 0.22 W/(m K) of tunnelling, which was calculated again with the walls' scattering added to the modes' widths. Of the heat in those grains, tunnelling aside, half is carried below 79 cm⁻¹ and nine tenths below 234, and the lowest three branches carry 19%. With tunnelling, the conductivity within such a grain is 0.35 W/(m K) along a, 0.41 along b and 0.32 along c. Tunnelling isn't calculated again for the mean values without four-phonon scattering and with one isotope of each element, but is held at 0.22 W/(m K).", "By the fitted force constants, the lowest optical mode at Γ is 23 cm⁻¹, moving the atoms mostly along a, with 72% of its kinetic energy on Cd and 21% on Ba; and the lowest mode of the waves that double the cell, at q = (0, 0, 1/2), is 17 cm⁻¹, moving the atoms mostly along a, with 55% of its kinetic energy on Cd, 32% on Ba and 13% on S. Under 40 cm⁻¹ the fit can be off by tens of cm⁻¹, and can hide a weak instability. A mode can be low because its atoms are heavy, so these shares needn't show which atom is held most loosely.", "At 600 K its phonons are strongly damped. Heat then also shifts their frequencies, which is left out, and can change the value by a third or more.", "A separate calculation of its harmonic spectrum, by frozen waves, found no imaginary mode at its own wavevectors.", "The remaining notes are on the crystal's structure and ground state.", "The crystal's relaxation moved far from the starting structure.", "Learned potentials relaxed some other structures of this formula and put them higher, and DFT didn't calculate them, so one may still be lower."]}, "run_times": {"this_property": ["Drawing of randomly displaced supercells: 2 s on 4 vCPUs (Intel Xeon).", "r²SCAN+rVV10 single point, 90 runs: from 7 s (48 atoms, 4 k-points) to 58 s (80 atoms, 16 k-points) on 16 vCPUs, summing to 28 min.", "r²SCAN DFPT permittivity and Born charges with their ground state (16 atoms, 32 k-points, further k-points of its own for the field's response): 44 s on 16 vCPUs (AMD EPYC).", "phono3py and FourPhonon, phonon Boltzmann transport with three-phonon scattering and randomly sampled four-phonon processes, after a fit of force constants to given forces (16 atoms, 455 three-phonon q-points): 3.5 min on 16 vCPUs (AMD EPYC).", "Together these used 8.5 vCPU-hours."]}}